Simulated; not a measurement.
{"formula": "Ni2Rh4GaAl", "space_group": "P4/mmm", "property": "magnetic ground state among collinear orders", "method": {"name": "r²SCAN", "program": "dft", "known_error": "On metals of V to Ni other than oxides and halides in our tests, it told rightly whether a magnet has a net moment or is an antiferromagnet in 82 of 96, made strong magnets' net moments 14% too large on average, and gave moments to 13 of 22 that have no magnetic order. Its competing phases and elements may have used any of our builds. Put on one zero, their energies agreed within 0.13 meV per atom in nine of ten, but about one magnetic run in fifty ended in another state."}, "notes": ["The moments are spins alone, and a site's is that within a sphere whose radius is about 0.4 of its atom's shortest bond.", "A label such as Ni1 counts that element's sites, in the structure's order.", "Moments that are too large can reverse the polarisation's sign, as they do in iron.", "In our tests r²SCAN made most magnetic metals' net moments too large, a few by over half. A weak moment can be several times too large, and even a large one may not be real."], "caution": "Some of these results are doubtful; see the notes after them.", "structure": {"cell": {"a": 4.18, "c": 5.917}, "sites": [["Ni", "1a", 0, 0, 0], ["Ni", "1d", 0.5, 0.5, 0.5], ["Rh", "4i", 0, 0.5, 0.2489], ["Ga", "1b", 0, 0, 0.5], ["Al", "1c", 0.5, 0.5, 0]], "relaxed_in": "r²SCAN", "starting_structure": "a calculated one from the Open Quantum Materials Database"}, "values": {"magnetic_order": "ferromagnetic", "kind_of_order_is_decided_in_this_method": true, "net_moment_μB_per_formula_unit": 4.11, "magnetisation_T": 0.46, "site_moments_μB": {"Ni1": 1.1, "Ni2": 1.1, "Rh": 0.55, "Al": -0.03}, "list_of_orders": [{"order": "parallel spins", "energy_meV_per_magnetic_atom": -4.9}, {"order": "spins opposed in none of the Ni1–Rh pairs at 2.56 Å, none of the Ni1–Ni1 pairs at 4.18 Å, half of the Ni1–Ni2 pairs at 4.18 Å and 1/3 of the Ni1–Ni1 pairs at 5.91 Å (0.5 μB on only half of the Rh)", "energy_meV_per_magnetic_atom": 80}, {"order": "spins opposed in none of the Ni1–Ni1 pairs at 4.18 Å, all of the Ni1–Ni2 pairs at 4.18 Å and none of the Ni1–Ni1 pairs at 5.91 Å (0.1 μB on Rh)", "energy_meV_per_magnetic_atom": 94}]}, "ground_state": {"method": "r²SCAN", "program": "dft", "energy_above_hull_meV_per_atom": 10}, "notes_on_the_results": {"notes": ["By their coarse meshes of k-points, the list's energies can be several meV off.", "The polarisation is averaged over about 0.1 eV, and is negative since it favours the minority spin.", "This is the lowest state found from 17 collinear starts. The list's distances and energies, per Ni, are from rougher runs with fewer k-points, on the structure relaxed from parallel spins. With the full k-points, and relaxed only where that promised a gain, the best other state lies 72 meV per Ni higher. The list leaves out further states, from +96 up."]}}